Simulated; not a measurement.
{"formula": "C9H14N2O7", "space_group": "P2_1", "property": "orbital make-up of the electronic states", "method": {"name": "r²SCAN+rVV10, with Löwdin's projections of the states", "program": "our DFT code", "known_error": "In our tests on 61 crystals, our DFT code and VASP agreed within 0.05 eV on a centre and 1 point on a share nine times in ten, but another choice of orbitals often changes a share by 10 to 60% of itself, and typically moves a centre by 0.1 eV, or by 0.3 for an early metal's d and 0.7 for a metal's p."}, "notes": ["Our DFT code projects the states on free atoms' orbitals, made orthogonal by Löwdin's method, and our own script averages over energy, so counts and shares are approximate.", "A shell's centre is the mean energy of the middle 80% of its filled states, over all its element's atoms, and its marks are the means around their 10% and 90% points. Its count includes its share of the bonds, so a formally empty shell has one too.", "Energies are from the valence-band top, and states are counted down to −12 eV. A shell may have gaps between its marks, so its centre is a mean and needn't be a level. Weight in a distant band can pull a mark far out, and the centre too.", "The shares of the highest filled and the lowest empty state are means over any states that are degenerate with them. Those within 0.3 eV can differ, since a flatter band nearby can outweigh that state.", "The rest of the states lies in shells that aren't named, such as most elements' outer s, or in no orbital, as between the atoms.", "The remaining notes are on the crystal's structure and ground state.", "In a crystal of molecules, the gap in r²SCAN+rVV10 was typically 35 to 45% narrower than by G₀W₀ in our tests."], "caution": "Some of these results are doubtful; see the notes after them.", "values": {"filled_shells": {"C 2p": {"electrons_per_atom": 2.5, "centre_eV": -5.31, "lower_mark_eV": -9.6, "upper_mark_eV": -1.3}, "H 1s": {"electrons_per_atom": 0.6, "centre_eV": -5.78, "lower_mark_eV": -9.5, "upper_mark_eV": -1.5}, "O 2p": {"electrons_per_atom": 4.7, "centre_eV": -3.46, "lower_mark_eV": -7.8, "upper_mark_eV": -0.6}, "N 2p": {"electrons_per_atom": 3.7, "centre_eV": -4.65, "lower_mark_eV": -10.4, "upper_mark_eV": -0.7}}, "shares_within_0.3_eV_of_the_valence_band_top_percent": {"O 2p": 51, "C 2p": 29, "N 2p": 12, "H 1s": 6, "the rest": 2}, "shares_within_0.3_eV_of_the_conduction_band_bottom_percent": {"C 2p": 63, "N 2p": 25, "O 2p": 6, "H 1s": 1, "the rest": 6}, "shares_of_the_highest_filled_state_percent": {"O 2p": 42, "C 2p": 31, "N 2p": 19, "H 1s": 6, "the rest": 2}, "shares_of_the_lowest_empty_state_percent": {"C 2p": 62, "N 2p": 24, "O 2p": 5, "H 1s": 1, "the rest": 7}}, "structure": {"cell": {"a": 5.964, "b": 7.098, "c": 12.64, "beta": 91.79}, "sites": [["C", "2a", 0.013, 0, 0.0086], ["C", "2a", 0.1422, 0.4905, 0.1883], ["C", "2a", 0.1455, 0.497, 0.071], ["C", "2a", 0.1938, 0.9023, 0.3575], ["C", "2a", 0.2047, 0.6972, 0.3258], ["C", "2a", 0.2769, 0.5355, 0.8653], ["C", "2a", 0.3694, 0.5136, 0.04], ["C", "2a", 0.394, 0.4718, 0.2184], ["C", "2a", 0.4406, 0.6227, 0.3019], ["H", "2a", 0.0641, 0.0154, 0.1712], ["H", "2a", 0.0243, 0.9347, 0.3817], ["H", "2a", 0.0435, 0.377, 0.2223], ["H", "2a", 0.1382, 0.6127, 0.3908], ["H", "2a", 0.1288, 0.2901, 0.4573], ["H", "2a", 0.1922, 0.9898, -0.0009], ["H", "2a", 0.1744, 0.6789, 0.6617], ["H", "2a", 0.2365, 0.8711, 0.6123], ["H", "2a", 0.3078, 0.9244, 0.4259], ["H", "2a", 0.3628, 0.3955, 0.4632], ["H", "2a", 0.3791, 0.151, 0.5634], ["H", "2a", 0.4063, 0.0248, 0.2588], ["H", "2a", 0.4431, 0.3319, 0.2456], ["H", "2a", 0.4553, 0.2334, 0.7317], ["O", "2a", 0.0744, 0.6686, 0.2306], ["O", "2a", 0.125, 0.7704, 0.6085], ["O", "2a", 0.2449, 0.0278, 0.2741], ["O", "2a", 0.2643, 0.3122, 0.5022], ["O", "2a", 0.3216, 0.5512, 0.7697], ["O", "2a", 0.45, 0.0454, 0.6068], ["O", "2a", 0.4831, 0.0077, 0.8784], ["N", "2a", 0.0546, 0.5198, 0.8914], ["N", "2a", 0.4393, 0.5328, 0.9432]], "relaxed_in": "r²SCAN+rVV10", "starting_structure": "a measured one from the Crystallography Open Database"}, "ground_state": {"method": "r²SCAN+rVV10", "program": "our DFT code", "energy_above_hull_meV_per_atom": 199, "magnetic_order": "none"}, "notes_on_the_results": {"notes": ["What a shell has below the lowest energy that is counted, as in the 2s bands of N, O and F, is left out, so its count can be short. That limit may run through a band here, so the marks and centres of N 2p may depend on it."]}, "run_times": {"this_property": ["Our DFT code, r²SCAN+rVV10 single point with density of states (64 atoms, 60 k-points, 400-point k-mesh for the density of states): 7.0 min on 16 vCPUs (Intel Xeon)."]}}